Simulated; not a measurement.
{"formula": "YOBr", "space_group": "P4/nmm", "property": "orbital make-up of the electronic states", "method": {"name": "r²SCAN+rVV10, with Löwdin's projections of the states", "program": "our DFT code", "known_error": "In our tests on 61 crystals, our DFT code and VASP agreed within 0.05 eV on a centre and 1 point on a share nine times in ten, but another choice of orbitals often changes a share by 10 to 60% of itself, and typically moves a centre by 0.1 eV, or by 0.3 for an early metal's d and 0.7 for a metal's p."}, "notes": ["Our DFT code projects the states on free atoms' orbitals, made orthogonal by Löwdin's method, and our own script averages over energy, so counts and shares are approximate.", "A shell's centre is the mean energy of the middle 80% of its filled states, over all its element's atoms, and its marks are the means around their 10% and 90% points. Its count includes its share of the bonds, so a formally empty shell has one too.", "What a shell has below the lowest energy that is counted, as in the 2s bands of N, O and F, is left out, so its count can be short.", "Energies are from the valence-band top, and states are counted down to −12 eV. A shell may have gaps between its marks, so its centre is a mean and needn't be a level. Weight in a distant band can pull a mark far out, and the centre too.", "The shares of the highest filled and the lowest empty state are means over any states that are degenerate with them. Those within 0.3 eV can differ, since a flatter band nearby can outweigh that state.", "The rest of the states lies in shells that aren't named, such as most elements' outer s, or in no orbital, as between the atoms. At the lowest empty state it is so large that the named shells are a poor description. Most metals' empty p shells aren't projected on, so their neighbours' counts and shares take in part of that weight.", "The d shell of Y is wide enough to take in part of the neighbours' states, so its weight in the filled states can be too high.", "These states are calculated without spin–orbit coupling, which would split Br 4p.", "The remaining notes are on the crystal's structure and ground state.", "The gap in r²SCAN+rVV10 is typically 20 to 30% too narrow, by our tests."], "caution": "The crystal's structure or ground state is in some doubt; see the notes after the results.", "values": {"filled_shells": {"Y 4d": {"electrons_per_atom": 1.2, "centre_eV": -2.45, "lower_mark_eV": -3.5, "upper_mark_eV": -1.0}, "O 2p": {"electrons_per_atom": 4.9, "centre_eV": -1.99, "lower_mark_eV": -3.3, "upper_mark_eV": -0.6}, "Br 4p": {"electrons_per_atom": 5.4, "centre_eV": -1.46, "lower_mark_eV": -2.9, "upper_mark_eV": -0.5}}, "shares_within_0.3_eV_of_the_valence_band_top_percent": {"Br 4p": 66, "O 2p": 31, "Y 4d": 1, "the rest": 2}, "shares_within_0.3_eV_of_the_conduction_band_bottom_percent": {"Y 4d": 75, "O 2p": 5, "Br 4p": 1, "the rest": 20}, "shares_of_the_highest_filled_state_percent": {"Br 4p": 77, "O 2p": 20, "Y 4d": 1, "the rest": 2}, "shares_of_the_lowest_empty_state_percent": {"Y 4d": 44, "O 2p": 6, "the rest": 49}}, "structure": {"origin_choice": 2, "cell": {"a": 3.832, "c": 8.22}, "sites": [["Y", "2c", 0.25, 0.25, 0.137], ["O", "2a", 0.75, 0.25, 0], ["Br", "2c", 0.25, 0.25, 0.6649]], "relaxed_in": "r²SCAN+rVV10", "starting_structure": "a calculated one from the Materials Project"}, "ground_state": {"method": "r²SCAN+rVV10", "program": "our DFT code", "energy_above_hull_meV_per_atom": 0, "magnetic_order": "none"}, "notes_on_the_results": {"notes": ["The remaining notes are on the crystal's structure and ground state.", "Only estimates put some other structures of this formula higher, so one may still be lower. They rest partly on a stored DFT result in our DFT code's r²SCAN+D3, shifted by a fit to the scale of our DFT code's r²SCAN+rVV10, and partly on a structure that a learned potential relaxed, and DFT didn't."]}, "run_times": {"this_property": ["Our DFT code, r²SCAN+rVV10 single point with density of states (6 atoms, 147 k-points, 1,575-point k-mesh for the density of states): 6 s on 16 vCPUs (Intel Xeon)."]}}